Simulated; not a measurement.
{"formula": "Ag3VCl2F6", "space_group": "C2/m", "property": "spin–orbit splittings at the band edges", "method": {"name": "r²SCAN with spin–orbit coupling", "program": "dft", "known_error": "In our tests on 11 semiconductors with no atom heavier than tellurium, r²SCAN's split-off energies were typically 5% under the measured ones (in Carrier and Wei, arXiv:cond-mat/0403409), while its gaps are usually too narrow, and its spin splittings have had only one test against measurement (Sakano et al., arXiv:1205.3005)."}, "notes": ["The bands, and so the gap, were made self-consistent with spin–orbit coupling, with no atom moved.", "The crystal has an inversion, which with time reversal keeps every level twofold, so no band's spins are split.", "Coordinates of k are in the reciprocal axes of the conventional cell.", "The remaining notes are on the crystal's structure and ground state.", "r²SCAN puts Cu's and Ag's filled d levels too high, so such a compound's gap is typically 1 to 2 eV too narrow, and can close."], "values": {"r²SCAN_gap_without_the_coupling_eV": 0.6, "r²SCAN_gap_with_the_coupling_eV": 0.56, "valence_top_at": "zone-boundary point k = (1, 0, −0.5)", "conduction_bottom_at": "zone-boundary point k = (1, 0, −0.5)", "valence_spin_splitting_meV": 0, "valence_spin_splitting_coefficient_α_eV_Å": 0, "conduction_spin_splitting_meV": 0, "conduction_spin_splitting_coefficient_α_eV_Å": 0}, "structure": {"cell": {"a": 13.177, "b": 6.646, "c": 4.578, "beta": 90.29}, "sites": [["Ag", "2a", 0, 0, 0], ["Ag", "4f", 0.25, 0.25, 0.5], ["V", "2d", 0, 0.5, 0.5], ["Cl", "4i", 0.1848, 0, 0.1505], ["F", "4i", 0.3911, 0, 0.7316], ["F", "8j", 0.0599, 0.3072, 0.7154]], "relaxed_in": "r²SCAN", "starting_structure": "a calculated one from the Alexandria database"}, "ground_state": {"method": "r²SCAN", "program": "dft", "energy_above_hull_meV_per_atom": 0, "magnetic_order": "none"}, "notes_on_the_results": {"notes": ["Without the coupling, the conduction edge at the zone-boundary point k = (1, 0, −0.5) has three levels within 102 meV. With it, the second pair of levels there lies 39 meV higher than the first, and the third 117 meV higher. The closest fit to one threefold level has a split-off energy of 49 meV, with the reverse of the coupling's sign in p orbitals. That doesn't count as a value, since unrelated levels can fit so small an energy by chance.", "Without the coupling, the valence edge isn't a threefold level that lies clear of the other bands, so it gets no split-off energy."]}, "run_times": {"this_property": ["r²SCAN+SOC single point with band energies (12 atoms, 64 k-points, with a search for the band edges over many further k-points): 14 s on 16 vCPUs (Intel Xeon)."]}}